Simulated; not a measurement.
{"formula": "CuAlSe2", "space_group": "I-42d", "property": "relaxed structure and ground state", "method": {"name": "r²SCAN+D4", "program": "dft", "in_general": "The crystal is relaxed with density functional theory in a plane-wave PAW code, using r²SCAN+D4, with spin. That is r²SCAN, a meta-GGA functional, with the D4 correction for dispersion forces. DFT starts from a learned potential's guess (PET-MAD or PET-OMat) where that lies near the starting structure, and from the starting structure too where the guess goes far. A few collinear magnetic orders are tried wherever a moment survives, and the relaxation keeps the starting symmetry unless such an order lowers it. All this is at 0 K, for perfectly ordered crystals, without zero-point energy, spin–orbit coupling or a Hubbard U. D4 adds an attraction between pairs of atoms, whose strength goes by their elements, their numbers of neighbours and their estimated charges, and a term for triples. For many elements the pairs' strength can change abruptly with the number of neighbours, which put steps of up to 40 meV per atom in the energies of their measured crystals as we scaled the cells. Such steps turned up with Be, Na, Mg, K, Ca, Cr, Mn, Fe, Co, Ni, Rb, Sr, Tc, Ru, Pd, In, Sn, Cs, Ba, Eu, Re, Os, Tl and Pb, though seldom with some of them. Smaller ones, of up to about 7 meV per atom, also turned up with some of the other elements, most often Mo and W."}, "values": {"volume_Å3_per_atom": 21.36, "density_g_per_cm3": 4.83, "formation_energy_eV_per_atom": -0.74, "band_gap_eV": 1.56, "least_direct_gap_eV": 1.56, "magnetic_order": "none"}, "structure": {"cell": {"a": 5.571, "c": 11.008}, "sites": [["Cu", "4a", 0, 0, 0], ["Al", "4b", 0, 0, 0.5], ["Se", "8d", 0.2521, 0.25, 0.125]], "relaxed_in": "r²SCAN+D4", "starting_structure": "a measured one from the Crystallography Open Database", "before_relaxation": {"space_group": "I-42d", "cell": {"a": 5.617, "c": 10.922}, "sites": [["Cu", "4a", 0, 0, 0], ["Al", "4b", 0, 0, 0.5], ["Se", "8d", 0.26, 0.25, 0.125]]}}, "measured": ["Measured at an unlisted temperature: a = 5.617 Å and c = 10.922 Å (Hahn et al., Zeitschrift für anorganische und allgemeine Chemie 271, 153, 1953; COD 1542202). The relaxed volume is 0.9% smaller. In the measured cell, the relaxed fractional coordinates put every atom within 0.05 Å of its measured place."], "notes_on_the_results": {"notes": ["Relaxed CuAlSe₂: space group I-42d, 8 atoms in the primitive cell, 21.36 Å³ per atom, 4.83 g/cm³", "Neighbours: Cu has 4 Se at 2.41 Å [CuSe₄ tetrahedron]. Al has 4 Se at 2.40 Å [AlSe₄ tetrahedron]. Se has 2 Al at 2.40 Å and 2 Cu at 2.41 Å. The shortest Cu–Cu distance is 3.92 Å, Cu–Al 3.92 Å and Al–Al 3.92 Å.", "Formation energy: −0.740 eV per atom, from fcc Cu (space group Fm-3m), fcc Al (space group Fm-3m) and trigonal Se (space group P3_121).", "Magnetism: no moments survive from a start with parallel spins.", "Band gap (r²SCAN+D4): 1.56 eV, direct, at Γ."]}, "run_times": {"this_calculation": ["r²SCAN+D4 single point, 2 runs (8 atoms): 11 s (245 k-points) and 15 s (75 k-points, spin-polarised) on 4 vCPUs (Intel Xeon).", "r²SCAN+D4 relaxation (8 atoms, 75 k-points, 5 steps): 8 s on 4 vCPUs (AMD EPYC).", "r²SCAN+D4 single point with band energies, 2 runs (8 atoms, 75 k-points): 6 s (bands at 11 k-points) and 9 s (bands at 38 k-points) on 4 vCPUs (AMD EPYC).", "Together these used 3.3 vCPU-minutes."]}}